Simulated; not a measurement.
{"molecule": "SiOF(OH)", "what": "The cross section and rate for the ionisation of fluoro(hydroxo)oxosilicon by electrons, with its polarisability, in the gas", "formula": "HFO2Si", "ligands": {"OH": "hydroxo"}, "about": "Each species is calculated as one molecule in vacuum, in its lowest form found. Molecules are chosen to fill series, and some have never been made.", "series": ["The ions of SiO(OH)X, in the gas", "The ions of SiOFX, in the gas"], "method": {"structure": "The lowest form found of the neutral, a singlet, from starts that the learned potential OrbMol-v2 proposed. It was relaxed in ωB97X-D3(BJ), in PySCF.", "cross_section": "The binary-encounter-Bethe (BEB) model of Kim and Rudd (Phys. Rev. A 50, 3954), a formula with no fitted constant, on the binding and kinetic energies of Hartree–Fock orbitals from PySCF 2.15.1. Those are in def2-TZVP. The level with the largest share (100%) of the orbital that ωB97X-D3(BJ)'s ion lacks is moved to ωB97M-V's vertical ionisation energy, as is any that lies above that, and the others keep Hartree–Fock's energies, which are often too deep. The rates depend strongly on those levels, so they're rougher than the peak. It's the total over all the ions that a collision gives, but leaves out excitation followed by autoionisation. Orbitals of like energies are listed together. Atoms beyond Ne have that basis uncontracted, and SBKJC core potentials, after Huo and Kim (Chem. Phys. Lett. 319, 576). Ionisation from those cores is left out.", "on_G₀W₀'s_levels": "The same sum, on ωB97X-D3(BJ)'s orbitals in that basis, with their binding energies from PySCF's G₀W₀ (density-fitted, by analytic continuation), and with no level moved. Each estimates a band of the photoelectron spectrum, without spin–orbit coupling, though beyond about 20 eV a real band often breaks up into satellites. Levels that DFT puts deeper than 40 eV only keep DFT's energies, and are marked so. A level's make-up is Löwdin's, in the free atoms' orbitals.", "dipole_and_polarisability": "ωB97M-V without its VV10 term, in PySCF, with all electrons in x2c-TZVPPall and diffuse functions. The polarisability is the electronic part alone, from the dipole in small static fields."}, "checks_against_measurements": ["On 13 measured peak cross sections of main-group molecules (etchants, CO2 and halides of Si, Ga, Ge and Sn), BEB on Hartree–Fock's levels is off by a mean of 1.54 Å² (20.6%), and it misses the limits that were set beforehand (20% in values, 50% in their differences, and 85% of those with the right sign). Its mean signed error is -9.8%, and its largest is 3.71 Å². Its differences between related molecules are 38% off, and 10 of the 11 that are clearly not zero have the right sign. On those 13, BEB on G₀W₀'s levels is off by 22.7%, and misses the limits too. On 7 more (alcohols, oxides of nitrogen and C2H2), which are too few to judge, the two are off by 12.5% and 20.6%, or 16.1% and 19.5% with a rough value for SiMe4.", "The rates, and the cross sections away from the peak, aren't checked.", "On 240 measured photoelectron bands up to 20 eV, of 50 small closed-shell molecules with no metal (matched in order), G₀W₀ is off by a mean of 0.24 eV (1.6%) and at most 1.0 eV, which passes the limit of 3% that was set beforehand. On 58 measured first bands of closed shells, many with heavy atoms, G₀W₀ is off by a mean of 0.15 eV (1.3%) and at most 0.5 eV, which passes the limit of 3% that was set beforehand. Radicals' aren't checked.", "On 16 measured polarisabilities (of hydrides, halides, three metallocenes and OsO4), ωB97M-V is off by a mean of 0.31 Å³ (3.6%), which passes the limit of 6% that was set beforehand, as do its trends. It had no case like this one, so this counts as unchecked."], "vertical_ionisation_energy_eV": {"ωB97M-V": 11.54, "PBE0-D3(BJ)": 11.47, "r²SCAN-D4": 11.43, "B2GP-PLYP-D3(BJ)": 11.64, "CCSD(T)": 11.68}, "Hartree–Fock_orbitals_[binding_eV,kinetic_eV,electrons]": [[12.9, 54.3, 4, "moved to the ionisation energy"], [14.9, 60.6, 2], [16.3, 57.3, 2], [17.6, 57.6, 2], [19.3, 79.5, 4], [20.6, 70.3, 2], [22.5, 58.7, 2], [34.3, 72.5, 2], [38.5, 71.5, 2], [44.7, 102.2, 2], [559.9, 794.5, 4], [716.8, 1013.4, 2]], "BEB_cross_section_Å²": {"12 eV": 0.0593, "15 eV": 0.479, "20 eV": 1.43, "30 eV": 3.42, "50 eV": 5.45, "70 eV": 6.22, "100 eV": 6.46, "200 eV": 5.63, "500 eV": 3.57, "1000 eV": 2.23}, "its_peak": {"eV": 98, "Å²": 6.46}, "BEB_rate_coefficient_for_Maxwellian_electrons_m³_per_s": {"kT = 2 eV": {"value": 6.7e-17, "with_the_methods'_highest_and_lowest_ionisation_energies": [6.2e-17, 7.2e-17]}, "kT = 3 eV": {"value": 6.8e-16, "with_the_methods'_highest_and_lowest_ionisation_energies": [6.5e-16, 7.1e-16]}, "kT = 5 eV": {"value": 5.4e-15, "with_the_methods'_highest_and_lowest_ionisation_energies": [5.2e-15, 5.5e-15]}, "kT = 10 eV": {"value": 3.4e-14, "with_the_methods'_highest_and_lowest_ionisation_energies": [3.3e-14, 3.4e-14]}}, "on_G₀W₀'s_levels": {"G₀W₀_levels_[binding_eV,kinetic_eV,electrons,make-up]": [[11.8, 58.5, 2, "90% O 2p"], [12.0, 54.0, 2, "87% O 2p"], [13.4, 62.8, 2, "85% O 2p"], [14.8, 59.0, 2, "85% O 2p"], [16.0, 60.0, 2, "77% O 2p"], [17.1, 80.8, 2, "84% F 2p"], [17.5, 76.3, 2, "87% F 2p"], [18.9, 74.9, 2, "68% F 2p"], [20.9, 54.2, 2, "52% O 2p, 21% F 2p"], [29.2, 73.3, 2, "75% O 2s"], [33.5, 72.1, 2, "72% O 2s"], [38.8, 102.2, 2, "85% F 2s"], [523.3, 793.9, 4, "100% O 1s", "DFT's"], [674.9, 1012.9, 2, "100% F 1s", "DFT's"]], "BEB_cross_section_Å²": {"12 eV": 0.0139, "15 eV": 0.462, "20 eV": 1.66, "30 eV": 3.84, "50 eV": 6.06, "70 eV": 6.86, "100 eV": 7.09, "200 eV": 6.15, "500 eV": 3.88, "1000 eV": 2.42}, "its_peak": {"eV": 96, "Å²": 7.09}, "BEB_rate_coefficient_for_Maxwellian_electrons_m³_per_s": {"kT = 2 eV": 6.4e-17, "kT = 3 eV": 7.1e-16, "kT = 5 eV": 5.9e-15, "kT = 10 eV": 3.8e-14}, "agreement": "Its first level, at 11.76 eV, is 2% above ωB97M-V's vertical ionisation energy. Its peak is 10% above that on Hartree–Fock's levels, and its rate at kT = 3 eV is 4% above theirs."}, "in_ωB97M-V": {"dipole_moment_D": 3.03, "mean_polarisability_Å³": 4.53}, "atoms_in_ωB97X-D3(BJ)_Å": "Si 0.000 0.000 0.000; O 1.231 0.750 -0.438; F -1.351 -0.133 -0.793; O -0.247 -0.837 1.355; H 0.492 -0.856 1.972", "run_times": ["ωB97X-D3(BJ) relaxations of a neutral species, with its vibrations, and its single points in four functionals and with spin–orbit coupling, and its ions at that structure, its Hartree–Fock orbitals and its dipole in small fields, in PySCF (5 atoms): 182 s on 4 vCPUs (AMD EPYC).", "ωB97X-D3(BJ) single points of a neutral and its cation, with the neutral's Hartree–Fock orbitals and G0W0 levels, in PySCF (5 atoms): 41 s on 4 vCPUs (Intel Xeon)."]}